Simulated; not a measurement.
{"formula": "La5MgAl3", "space_group": "P6_3/mcm", "property": "electric field gradients and quadrupole couplings", "method": {"name": "r²SCAN", "program": "dft", "known_error": "In our tests on 74 crystals, 83 quadrupole couplings of various elements lay typically 10% from the measured ones, and within 25% four times in five, though small ones can be far off."}, "notes": ["The gradients are for atoms at rest. Vzz is the tensor's principal value of largest size. A coupling is the size of eQVzz/h, for the isotope's tabulated quadrupole moment Q (Stone, IAEA, INDC(NDS)-0833, 2021). A site's number counts its element's sites in the structure's order."], "caution": "Some of these results are doubtful; see the notes after them.", "values": {"sites": {"Mg": {"Vzz_1e21_V_per_m2": -0.15, "asymmetry": 0.0, "isotope": "25Mg", "quadrupole_coupling_size_MHz": 0.726, "highest_NQR_line_MHz": 0.218}, "La1": {"Vzz_1e21_V_per_m2": 8.63, "asymmetry": 0.0, "isotope": "139La", "quadrupole_coupling_size_MHz": 43.0, "highest_NQR_line_MHz": 9.21}, "La2": {"Vzz_1e21_V_per_m2": 8.91, "asymmetry": 0.97, "isotope": "139La", "quadrupole_coupling_size_MHz": 44.4, "highest_NQR_line_MHz": 8.55}, "Al": {"Vzz_1e21_V_per_m2": 0.95, "asymmetry": 0.3, "Vzz_axis": "at right angles to c (towards a neighbouring La)", "isotope": "27Al", "quadrupole_coupling_size_MHz": 3.38, "highest_NQR_line_MHz": 0.995}}}, "structure": {"cell": {"a": 9.504, "c": 6.821}, "sites": [["Mg", "2b", 0, 0, 0], ["La", "4d", "1/3", "2/3", 0], ["La", "6g", 0.3162, 0, 0.25], ["Al", "6g", 0.6567, 0, 0.25]], "relaxed_in": "r²SCAN", "starting_structure": "a guess, made by putting other elements into a known structure and scaling its cell"}, "ground_state": {"method": "r²SCAN", "program": "dft", "energy_above_hull_meV_per_atom": 80, "magnetic_order": "none"}, "notes_on_the_results": {"notes": ["By Löwdin's projections, Al's p orbital along the axis of Vzz holds 0.79 electrons, and the two across it 0.79 each on average. These counts move charge from anions to cations, so they compare only between sites with like neighbours, and to about 0.03 electron. In our tests an imbalance of under 0.2 electron followed the gradient poorly.", "At Mg, La1 and La2, a coarser mesh of k-points may change the gradient by up to a quarter, or by 0.04 × 10²¹ V/m² where it is small.", "Where the asymmetry is near 1, Vzz's sign and axis say little."]}, "run_times": {"this_property": ["r²SCAN single point with electric field gradients, 2 runs (18 atoms): 10 s (216 k-points) and 17 s (490 k-points) on 16 vCPUs (AMD EPYC).", "r²SCAN single point (18 atoms, 216 k-points): 19 s on 16 vCPUs (AMD EPYC).", "Together these used 12 vCPU-minutes."]}}